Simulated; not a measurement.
{"step": "SiFI3* → SiFI2* + I*", "face": "hexagonal MoSi₂(10-11)", "about": "Part of a network of reactions for the thermal atomic layer deposition of MoSi2 on itself. The slab was cut from the crystal at rev-vdW-DF2's lattice (a = 4.612, c = 6.600 Å), and is 6.8 Å thick, with its lowest 45% of atoms held and Si outermost. In rev-vdW-DF2 it had the lowest surface energy, by only 0.7%, of 24 endings of 6 low-index faces that aren't polar, each in its smallest cell, at chemical potentials midway between those of the film's equilibria with its two neighbouring solids. In rev-vdW-DF2's tests of this slab with Cl, CO and an adatom, a finer k-mesh than the energies' moved an energy of adsorption by up to 0.02 eV (1.5%), a wider cell (where the site was the same) by 0.02 eV (1.3%), and more held layers by 0.03 eV (2.0%), where the percentages are of those energies' mean size. The solid MoSi2 of a cycle's reactions is the usual form, against which this one's static energy is +0.028 eV an atom in rev-vdW-DF2. The film is taken to be this form of the crystal, though it may grow in another, or be amorphous.", "method": "Plane-wave PAW DFT in our DFT code. rev-vdW-DF2 made the structures and vibrations, from starts that learned potentials proposed, and r²SCAN+rVV10, optB88-vdW and RPBE are single points on those structures. optB88-vdW is close kin to rev-vdW-DF2, so their agreement shows little, and RPBE has no dispersion, so it binds large fragments too weakly. A star marks what is adsorbed. Each fragment is alone in its cell on a clean face, where a film that grows is crowded and rough. Energies are electronic, with no zero-point energy unless they say so. The slab is Mo18Si42, with its lowest 27 atoms held, in a cell of 1.07 nm² by 25 Å, with a dipole correction. Its k-mesh is 2×2 shifted for structures and 3×3 for energies, which are extrapolated from a Gaussian smearing of 0.2 eV. Each energy had a search for lower electronic states. rev-vdW-DF2's also tested for a magnet, and the other methods have spin only where it found one. Wavenumbers are with the slab held still, so by the reduced mass the stretch of a bond to one of its atoms is too low, by up to about half where that atom is much the lighter. Reactants and products are each at their lowest found, and apart, from runs that aren't among those timed here. For a metal complex that any cycle doses, a whole silane, H2, O2, O3 and N2O, that is only among the forms in which it lands from the gas. Free molecules and solids were relaxed in rev-vdW-DF2 too, in cells and meshes of their own, and each method has one cutoff for them and the slab. Atoms count as bonded within 1.22 times the sum of their covalent radii plus 0.1 Å, and hollows of different stacking aren't told apart.", "search": "The learned potential PET-MAD began 18 scans and 40 guesses with the bonds half made, and refined the lowest, which it also tried at 24 other places. Another learned potential climbed from 32 copies of the lowest tops. DFT tried 4 of the lowest paths, and a lower one may exist. Moves between sites and conformers are taken to be faster than the step. One calculator jumped between all these structures, which is the likely cause of any warning on its trajectory's energy.", "known_errors": ["Against 15 barriers of small molecules on Ru, Rh, Ir and NiAl, derived from measurements (three are those of functionals that match molecular beams, one of them RPBE), the mean absolute error was 0.41 eV (46% of the mean size) in rev-vdW-DF2, 0.50 (55%) in r²SCAN+rVV10, 0.35 (39%) in optB88-vdW and 0.16 (18%) in RPBE. On average rev-vdW-DF2 put the 7 from the gas 0.56 eV (77%) too low, the 5 splittings on the surface 0.29 eV (31%) too low and the 3 recombinations 0.28 eV (22%) too high. In rev-vdW-DF2, 29 differences between them of over 0.2 eV (0.87 on average) were 58% off, and 86% had the right sign. So rev-vdW-DF2 missed our pass mark (0.2 eV and 25%, with differences under 50% off and 85% right in sign). RPBE met it. Trends between faces are barely tested. No measured case had a halogen, a precursor or a large ligand, or was on Mo or a silicide.", "A random 162 steps were searched again on PET-MAD alone, about three times as hard and from another seed. In rev-vdW-DF2 its top was over 0.1 eV lower (about 14% of a typical barrier) in 24, and that much higher in 11. Only 10 of the lower ones were converged saddles that lead to the products, and those were at most 0.5 eV lower.", "As a test of the program alone, VASP made r²SCAN+rVV10 single points on the same structures for 1099 steps of smaller fragments without spin. Its barriers differed from our DFT code's by a mean 0.004 eV (0.6% of their mean size), and by at most 0.03."], "outcome": "The top is a saddle that was converged on DFT's forces, with a negative curvature along its mode. DFT relaxations from its two sides gave the structures before and after it. Those could stop at 0.05 eV/Å, so either may be a shelf and no true minimum.", "top_above_the_reactants_eV": {"rev-vdW-DF2": 0.51, "r²SCAN+rVV10": 0.65, "optB88-vdW": 0.62, "RPBE": 0.64, "range": "0.14 eV, 23% of their mean size (0.14 eV without RPBE)"}, "top_above_the_free_molecule_eV": {"rev-vdW-DF2": -0.18, "r²SCAN+rVV10": -0.05, "optB88-vdW": -0.2, "RPBE": 0.95, "range": "1.15 eV, 333% of their mean size (0.15 eV without RPBE)", "signs": "differ, but only by RPBE's"}, "rates": {"about": "By transition-state theory, at kT/h over the highest in free energy of the top and the two sides, with no tunnelling, diffusion or count of equivalent paths. Where two fragments meet, a constant is per site, and is to be multiplied by both coverages. The adsorbate's atoms vibrate harmonically on a rigid slab, with imaginary modes and those under 50 cm⁻¹ raised to that, which understates the entropy of what is loosely bound.", "°C": [200, 300, 400], "forward": {"rev-vdW-DF2_zero_point_change_to_the_top_eV": -0.02, "rev-vdW-DF2_prefactor_over_the_top_at_300_°C_per_s": "3.2e+12", "log10_rate_constant_per_s": {"rev-vdW-DF2": [7.2, 8.2, 8.8], "r²SCAN+rVV10": [5.8, 7.0, 7.8], "optB88-vdW": [6.1, 7.3, 8.1], "RPBE": [5.9, 7.1, 7.9], "range": [1.4, 1.2, 1.0], "range_without_RPBE": [1.4, 1.2, 1.0]}}, "backward": {"rev-vdW-DF2_zero_point_change_to_the_top_eV": 0.0, "rev-vdW-DF2_prefactor_over_the_top_at_300_°C_per_s": "3.0e+12", "log10_rate_constant_per_s": {"rev-vdW-DF2": [-8.4, -4.8, -2.2], "r²SCAN+rVV10": [-11.0, -6.9, -4.0], "optB88-vdW": [-8.0, -4.4, -1.9], "RPBE": [-4.1, -1.2, 0.8], "range": [6.9, 5.7, 4.8], "range_without_RPBE": [3.0, 2.5, 2.1]}}, "from_the_gas": {"about": "Of an ideal gas that is trapped at every collision, and then either leaves or takes this step, on 15 sites a nm².", "collisions_per_site_and_s_at_10_Pa": [3900.0, 3500.0, 3300.0], "log10_chance_per_collision": {"rev-vdW-DF2": [-3.4, -3.6, -3.6], "r²SCAN+rVV10": [-4.8, -4.7, -4.6], "optB88-vdW": [-3.2, -3.3, -3.4], "RPBE": [-15.5, -13.5, -12.1], "range": [12.3, 10.2, 8.7], "range_without_RPBE": [1.6, 1.4, 1.2]}}}, "in_rev-vdW-DF2": {"apart": {"SiFI3*": "no bond to the slab", "SiFI2*": "Si to 1 Mo and 1 Si; I to 1 Si", "I*": "I to 1 Mo and 1 Si"}, "along_the_path": {"before": {"eV_against_the_top_on_the_structures_mesh": -0.39, "parting_Si2–I5_Å": 2.46, "bonded": "no bond to the slab"}, "top": {"eV_against_the_top_on_the_structures_mesh": 0.0, "parting_Si2–I5_Å": 2.67, "bonded": "I to 1 Si; I to 1 Mo and 1 Si"}, "after": {"eV_against_the_top_on_the_structures_mesh": -1.07, "parting_Si2–I5_Å": 4.11, "bonded": "Si to 2 Si; I to 1 Mo and 2 Si"}}, "at_the_top": {"bonds_to_the_slab_Å": {"I3–Si(s)": [3.08], "I5–Mo(s)": [2.93], "I5–Si(s)": [2.93]}, "own_bonds_Å": {"F1–Si2": 1.61, "Si2–I3": 2.54, "Si2–I4": 2.48, "Si2–I5": 2.67}, "bader_charge_e": -0.16, "bader_charges_e": {"F1": -0.86, "Si2": 1.64, "I3": -0.32, "I4": -0.42, "I5": -0.2}, "work_function_eV": {"clean": 5.07, "with_it": 4.99}, "d_band_centre_of_the_bonded_atoms_when_clean_eV": -0.1, "largest_move_of_a_slab_atom_Å": 0.24, "wavenumbers_cm-1": "48i 16 24 26 39 52 71 78 97 104 145 199 316 350 819", "structure_Å": "F1 0.00 0.00 3.17; Si2 1.61 0.04 3.04; I3 2.47 -2.27 2.46; I4 2.35 0.45 5.37; I5 2.90 2.00 1.77; Si(s) 2.05 -2.27 -0.60; Mo(s) 2.73 1.82 -1.14; Si(s) 3.87 4.13 0.01"}}, "notes": ["SiFI3* is taken as it lands from the gas, with no full bond from its Si to the slab. A form with one may be much lower, and may be the one in which it lands on another face.", "In RPBE the reactant lies above the free molecule at this structure, so that method's rates here mean little."], "notes_on_the_results": {"doubts": ["I* moves an atom of the slab by 0.85 Å, so it doesn't simply lie on the face as that was cut."]}, "run_times": ["a search for a fragment's poses with the learned potential PET-MAD (65 atoms): 458 s on 16 vCPUs (Intel Xeon).", "a search for a step's saddles with the learned potential PET-MAD (65 atoms): 603 s on 16 vCPUs (AMD EPYC).", "rev-vdW-DF2 search for a saddle and its ends in our DFT code, with the learned potential PET-MAD choosing the steps, 2 runs (65 atoms): 667 to 1,156 s each on 16 vCPUs (AMD EPYC, Intel Xeon).", "rev-vdW-DF2 relaxation of a slab in our DFT code (60 atoms): 35 s on 16 vCPUs (Intel Xeon).", "rev-vdW-DF2 single point on a slab in our DFT code, with a search for lower electronic states, 3 runs (60 to 65 atoms): 21 to 216 s each on 16 vCPUs (AMD EPYC, Intel Xeon).", "r²SCAN+rVV10 single point on a slab in our DFT code, with a search for lower electronic states, 2 runs (60 to 65 atoms): 94 to 125 s each on 16 vCPUs (AMD EPYC, Intel Xeon).", "optB88-vdW single point on a slab in our DFT code, with a search for lower electronic states, 2 runs (60 to 65 atoms): 38 to 57 s each on 16 vCPUs (Intel Xeon).", "RPBE single point on a slab in our DFT code, with a search for lower electronic states, 2 runs (60 to 65 atoms): 33 to 69 s each on 16 vCPUs (Intel Xeon).", "searches for saddles and their ends with a learned potential, and not DFT (65 atoms): 25 s on one shared H100.", "rev-vdW-DF2 force constants of an adsorbate by finite differences in our DFT code (65 atoms): 351 s on 16 vCPUs (Intel Xeon)."]}